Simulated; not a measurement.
{"formula": "Cs2UO4", "space_group": "I4/mmm", "property": "barrier to an ion's migration", "of": {"ion": "Cs", "charge": 1, "mechanism": "vacancy", "path": "the easiest"}, "method": {"name": "r²SCAN in a supercell, on paths from nudged elastic bands in the learned potential PET-OMat", "program": "The DFT code, with UPET 0.3.1 and ASE 3.30 for the paths", "known_error": ""}, "notes": ["The barrier is the least energy, above the lowest form of one isolated vacancy, at which the hops that were found join into an endless path. The energy to make the vacancy, its binding to other defects, and zero-point motion are left out.", "The supercell has 63 atoms and repeats every 12.0 Å, with the crystal's lattice held. The vacancy is made by removing Cs⁺, against a uniform background charge, so no polaron goes with it.", "Each energy has its own size correction, for the strain between the defect and its periodic copies, which the potential finds in a cell of 252 atoms.", "The search follows a limited number of forms and hops, and can miss a lower path.", "Fixed settings of the search for hops, unless a run says otherwise: BFGS relaxes the defect's forms to 0.015 eV/Å or for 150 steps, whichever comes first. Each hop is first relaxed halfway along, in up to 5 of the roomiest ways past the atoms in between. Only hops that may bear on a barrier, and a few more, get a band, by one of those ways. Another way gets one only if its middle lies below that band's top, so a lower way can be missed. A band starts with 5 to 9 images between its ends, and has springs of 1 eV/Å² and the improved tangent. FIRE moves it to 0.3 eV/Å or for 25 steps, and then, with its top image climbing and looser limits for the others, to 0.04 eV/Å or for 80 steps. A band that passes a resting place is split there. A top image that hasn't settled is then moved on its own, by BFGS. A hop is given up if its ends relax to other places, if over 0.12 eV/Å is left on its top image, or if an atom jumps over 2.2 Å between images. In a larger cell BFGS relaxes each form and saddle to 0.01 eV/Å or for 110 steps, with a saddle kept from moving along its unstable mode, or along its band if none is found. It counts as lost there if its fastest atom's distance to one of its 4 nearest neighbours changes by over 0.3 Å. Any band still running 120 minutes into the search is stopped, and so is any relaxation at 180 minutes.", "Fixed settings of the denser bands in PET-OMat: up to 12 hops that still have no saddle, and may decide the easiest path or the barrier that was asked for, get such bands from two starts, and keep the lower. Those have 7 to 35 images between their ends, whatever number the run has set, and springs of 5 eV/Å². FIRE moves them whole for up to 250 steps, and only then do their top images climb, by BFGS. They are given up 220 minutes into the search, and in this potential the search's other two limits on time are 180 minutes longer than usual.", "Fixed settings of DFT's correction of a hop: it takes up to 10 quasi-Newton steps, which start from the potential's force constants and move no atom over 0.2 Å. They end once the next is predicted to change the energy by under 0.02 eV, or 0.06 after the last that is allowed, and that change is added. A saddle whose first forces reach 0.15 eV/Å (rms) is also tested by a step off it, if any step is left.", "The values leave out spin–orbit coupling.", "The remaining notes are on the crystal's structure and ground state.", "Where empty 5f levels set the gap, that in r²SCAN can be far narrower than a hybrid functional's, and we haven't tested it against measurement.", "With spin–orbit coupling a gap in r²SCAN is usually too narrow, so it needn't be nearer the real one than the gap without."], "caution": "Some of these results are doubtful; see the notes after them.", "structure": {"cell": {"a": 4.404, "c": 14.974}, "sites": [["Cs", "4e", 0, 0, 0.3445], ["U", "2a", 0, 0, 0], ["O", "4c", 0, 0.5, 0], ["O", "4e", 0, 0, 0.1284]], "relaxed_in": "r²SCAN", "starting_structure": "a calculated one from the Materials Project"}, "values": {"barrier_eV": 0.96, "path_crosses_the_crystal": "in the ab plane", "hops_calculated_in_DFT": [{"between": "two Cs sites", "length_Å": 4.21, "saddle_above_the_lowest_form_eV": 0.96}], "neighbours_of_the_moving_ion": {"at_the_limiting_saddle": "2 O at 2.69 Å and 4 Cs at 3.84 Å", "nearest_other_atom_there": "O at 3.84 Å", "nearest_O_there_had_they_not_moved": "2.40 Å", "nearest_O_when_it_is_on_its_lattice_site": "9 at 3.14 to 3.23 Å"}, "size_correction_in_the_barrier_eV": -0.08, "by_the_learned_potential_alone": {"barrier_eV": 0.9, "energies_along_the_limiting_hop_without_size_correction_eV": [0.0, 0.16, 0.49, 0.83, 0.98, 0.86, 0.53, 0.19, 0.01], "limiting_hop_bows_by_Å": 0.0}}, "ground_state": {"method": "r²SCAN", "program": "dft", "energy_above_hull_meV_per_atom": 0, "magnetic_order": "none"}, "notes_on_the_results": {"notes": ["The potential's own figures, the neighbours at the saddle and the size corrections come from structures that the learned potential PET-OMat relaxed and DFT didn't. The potential was trained on PBE, and has no notion of charge.", "For the vacancy and the saddle, DFT's energy is that of a structure which the potential relaxed and DFT didn't, since DFT's forces on it were already small.", "On the potential's vacancy and saddle, r²SCAN found forces of 0.10 eV/Å (rms), for which the change from relaxing, under 0.02 eV, was only estimated.", "Of 4 candidate hops, the potential has a finished band for 3. The search dropped 1 of the 4 beforehand, for lying over about 5 eV halfway or for sliding to another resting place. With no correction for the cell's size, it has the limiting hop's top at 0.98 eV. The lowest hops that this calculation left to the potential are one of 4.40 Å along a, with its top at 1.20 eV; one of 4.66 Å along c, at 3.43 eV.", "Joining hops into one network in all three directions takes 3.56 eV, by a calculation that rests partly on structures which only the potential relaxed.", "To the potential this lattice is squeezed, with a mean pressure of 1.1 GPa, which can shift its own values.", "In the supercell the potential has 0.98 eV for the saddle that limits its own easiest path, and on the same structures, with no atom moved, a second potential, MACE-MPA-0, has 0.93 eV."]}, "run_times": {"this_property": ["The learned potential PET-OMat, relaxations and nudged elastic bands for a vacancy's hops, then single points of the smaller cell in MACE-MPA-0 (62 atoms, at least 3 paths, minima and saddles relaxed again with 251 atoms): 3.6 min on 16 vCPUs (AMD EPYC).", "The learned potential PET-OMat, finite-difference Hessian to precondition DFT's steps, 2 runs (62 atoms): 39 s each on 4 vCPUs (AMD EPYC).", "r²SCAN single point, 2 runs (62 atoms, 1 k-point, charged cell): 23 to 37 s each on 4 vCPUs (AMD EPYC).", "Together these used 67 vCPU-minutes."]}}